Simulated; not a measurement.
{"formula": "Na3Cr3GeO8", "space_group": "R-3m", "property": "a calculation that gave no result", "of": {"calculation": "magnetocrystalline anisotropy", "settings": {"functional": "r2SCAN", "self-consistent": false}}, "method": {"name": "magnetocrystalline anisotropy, for the crystal as relaxed in r²SCAN+U (U = 1 eV on Cr)", "program": "dft"}, "notes": ["The remaining notes are on the crystal's structure and ground state.", "In our tests on oxides, the gap in r²SCAN with a U missed measured ones by 0.5 eV on average, and was about as often too wide as too narrow.", "r²SCAN+U can choose the wrong magnetic order, or give one to a crystal that really has none."], "caution": "The crystal's structure or ground state is in some doubt; see the notes after the results.", "structure": {"cell": {"a": 5.883, "c": 16.205}, "sites": [["Na", "9d", 0.5, 0, 0.5], ["Cr", "9e", 0.5, 0, 0], ["Ge", "3a", 0, 0, 0], ["O", "6c", 0, 0, 0.2681], ["O", "18h", 0.159, 0.841, 0.0628]], "relaxed_in": "r²SCAN+U (U = 1 eV on Cr)", "starting_structure": "a calculated one from the Alexandria database"}, "ground_state": {"method": "r²SCAN+U", "program": "dft", "energy_above_hull_meV_per_atom": 0, "magnetic_order": "antiferromagnetic", "kind_of_order_is_decided_in_this_method": false}, "notes_on_the_results": {"notes": ["The anisotropy is not settled, since the spins' response to spin–orbit coupling comes out unstable. An unstable response may be the method's fault, or the calculated collinear order may be no minimum.", "The remaining notes are on the crystal's structure and ground state.", "The magnetic order is undecided, since the lowest states are too close to rank with confidence.", "In rougher runs, whose k-points may differ, another magnetic order lies only 0.6 meV per Cr above the one that is given, and has a gap in r²SCAN+U that is about 0.3 eV narrower.", "A non-collinear magnetic order, of which none was calculated, is likely to be lower.", "In its magnetic order, a distortion shifts atoms by up to 0.02 Å, which is averaged out in the structure that is given."]}, "run_times": {"this_calculation": ["r²SCAN single point with force-theorem magnetic anisotropy, stopped by an error, 3 runs (30 atoms, 36 k-points, spin-polarised): 53 s to 2.6 min each on 16 vCPUs, summing to 4.8 min."]}}